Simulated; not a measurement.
{"formula": "RaOsO3", "space_group": "P6_3/mmc", "property": "Mössbauer parameters", "of": {"nucleus": "189Os"}, "method": {"name": "r²SCAN", "program": "dft", "known_error": "These runs use the DFT code's usual PAW data, as the ground state did."}, "notes": ["The parameters are for atoms at rest. Velocities are for the γ ray of 36.2 keV. The coupling is eQVzz, for the ground level's tabulated quadrupole moment Q of +860 mb (Stone, IAEA, INDC(NDS)-0833, 2021).", "The hyperfine field rests on the calculated magnetic order, leaves out its orbital and dipolar parts, which can be as large, and isn't given as a value. It has hardly been tested at this nucleus, and may be several times off.", "The isomer shift is against a source of ¹⁸⁹Ir, from the density at the nucleus by a straight line that is fitted to the measured shifts of 5 sites. So few sites, none of them in an alloy, make the known error itself unsure, and three of them are complex ions, which we calculated in salts of our own choice. We haven't compared this nucleus's calculated couplings with measured ones.", "Spin–orbit coupling is left out, which can move the gradients at and beside Os. In our tests it moved some heavy elements' by next to nothing, and Bi's in Bi₂Se₃ by over half.", "The gradients are those of the magnetic state, whose order, uneven filling of the orbitals or slight distortion can give a site a gradient or an asymmetry that the structure's symmetry forbids.", "The gradient at Os depends on how its open d shell is filled, which spin–orbit coupling, left out here, can change. In our tests on four salts of Fe with nearly degenerate d orbitals, the splittings were mostly 1.6 to 3 times too large.", "The remaining notes are on the crystal's structure and ground state.", "Nearly all the compounds of Ra from which the hull is built are copies of like elements' compounds, so a missing competing phase is likelier than usual.", "Without a U, r²SCAN can turn an insulating oxide or halide with moments into a metal.", "The magnetic orders were compared without spin–orbit coupling, which is strong on Os, and can change which is lowest.", "r²SCAN can give a metal moments that are too large, or that the real one lacks, and can choose the wrong order."], "caution": "The crystal's structure or ground state is in some doubt; see the notes after the results.", "values": {"sites": {"Os": {"isomer_shift_mm_per_s": 1.12, "quadrupole_coupling_mm_per_s": 11.33, "Vzz_1e21_V_per_m2": 15.9, "asymmetry": 0, "Vzz_axis": "along c", "contact_hyperfine_field_T": null}}}, "structure": {"cell": {"a": 5.857, "c": 9.612}, "sites": [["Ra", "2a", 0, 0, 0], ["Ra", "2c", "1/3", "2/3", 0.25], ["Os", "4f", "1/3", "2/3", 0.6179], ["O", "6g", 0.5, 0, 0], ["O", "6h", 0.8211, 0.6422, 0.25]], "relaxed_in": "r²SCAN", "starting_structure": "a guess, made by putting other elements into another crystal's structure, with its cell estimated from like compounds, by learned potentials and a fit to DFT's volumes"}, "ground_state": {"method": "r²SCAN", "program": "dft", "energy_above_hull_meV_per_atom": 41, "magnetic_order": "antiferromagnetic"}, "notes_on_the_results": {"notes": ["At Os the calculation gives a contact hyperfine field of size 37.5 T.", "By Löwdin's projections in the DFT code, Os's d orbitals hold 6.12 electrons, and dxy + dx²−y² − (dxz + dyz)/2 − dz² is +0.25, with z along the axis of Vzz. These counts move charge from anions to cations, so they compare only between sites with like neighbours, and to about 0.03 electron. A positive imbalance makes Vzz more positive, but uneven p orbitals, which aren't counted, often outweigh it.", "The remaining notes are on the crystal's structure and ground state.", "Another structure of this formula, one built by analogy with a form of BaRuO₃, in space group R-3m, lies 10 meV per atom below the crystal.", "By the formula's charges, its Os has four 5d electrons, and in an octahedron spin–orbit coupling usually leaves such an ion with no moment (J = 0). So the real crystal may well have no moments on Os, and no order of them. In our tests K₂OsBr₆ and Ba₂YIrO₆ kept their moments even with the coupling, though both are really non-magnetic (Warzanowski et al., doi:10.1103/PhysRevB.108.125120, 2023; and Hammerath et al., arXiv:1707.06027, 2017)."]}, "run_times": {"this_property": ["r²SCAN single point with electric field gradients (20 atoms, 847 k-points, spin-polarised): 60 s on 16 vCPUs (Intel Xeon).", "r²SCAN single point with electric field gradients on a coarser k-mesh as a check (20 atoms, 375 k-points, spin-polarised): 3.1 min on 4 vCPUs (Intel Xeon).", "r²SCAN single point (20 atoms, 375 k-points, spin-polarised): 68 s on 16 vCPUs (Intel Xeon).", "Together these used 47 vCPU-minutes."]}}